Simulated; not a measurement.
{"formula": "Ti6TaNb2", "space_group": "Ibam", "property": "Bader charges", "method": {"name": "r²SCAN, with Bader's analysis of the density", "program": "our DFT code", "known_error": "In our tests on over 100 crystals, our DFT code's and VASP's mean charges of an element differed by 0.01 e in the median, and by about 0.3 e at most, in perchlorates, where our DFT code's match a calculation with all the electrons."}, "notes": ["Sites are numbered by element in the order of the structure's list, and are given only where an element's atoms differ by 0.05 e or more.", "A Bader charge is not an oxidation state: in a salt it's usually smaller, and in an alloy it also counts how the atoms share the space.", "Our own script averages the atoms' charges, and gives any maximum of the density on a bond between two like atoms of a non-metal or metalloid to those atoms.", "Electrons between the atoms, as in an electride, count as an atom's unless the density has a maximum there.", "The values leave out spin–orbit coupling."], "values": {"mean_charges_e": {"Ti": 0.67, "Ta": -2.33, "Nb": -0.85}, "charges_of_unlike_sites_e": {"Ti1": 0.73, "Ti2": 0.64}, "mean_basin_volumes_Å3": {"Ti": 13.7, "Ta": 30.4, "Nb": 23.5}}, "structure": {"cell": {"a": 5.034, "b": 7.455, "c": 16.982}, "sites": [["Ti", "8h", 0, 0, 0.0855], ["Ti", "16k", 0.0821, 0.3232, 0.1673], ["Ta", "4a", 0, 0, 0.25], ["Nb", "8j", 0.0963, 0.6709, 0]], "relaxed_in": "r²SCAN", "starting_structure": "a calculated one from the Alexandria database"}, "ground_state": {"method": "r²SCAN", "program": "our DFT code", "energy_above_hull_meV_per_atom": 67, "magnetic_order": "none"}, "run_times": {"this_property": ["Our DFT code, r²SCAN single point with Bader charges (18 atoms, 320 k-points): 53 s on 16 vCPUs (Intel Xeon)."]}}